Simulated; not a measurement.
{"formula": "Ag5Zn2Ga12", "space_group": "C2/m", "property": "electric field gradients and quadrupole couplings", "method": {"name": "r²SCAN", "program": "dft", "known_error": "In our tests on 74 crystals, 83 quadrupole couplings of various elements lay typically 10% from the measured ones, and within 25% four times in five, though small ones can be far off."}, "notes": ["The gradients are for atoms at rest. Vzz is the tensor's principal value of largest size. A coupling is the size of eQVzz/h, for the isotope's tabulated quadrupole moment Q (Stone, IAEA, INDC(NDS)-0833, 2021). A site's number counts its element's sites in the structure's order."], "caution": "Some of these results are doubtful; see the notes after them.", "values": {"sites": {"Ag1": {"Vzz_1e21_V_per_m2": -4.58, "asymmetry": 0.49}, "Ag2": {"Vzz_1e21_V_per_m2": -6.22, "asymmetry": 0.03}, "Ag3": {"Vzz_1e21_V_per_m2": -2.12, "asymmetry": 0.86}, "Zn": {"Vzz_1e21_V_per_m2": -2.21, "asymmetry": 0.29, "isotope": "67Zn", "quadrupole_coupling_size_MHz": 6.52, "highest_NQR_line_MHz": 1.92}, "Ga1": {"Vzz_1e21_V_per_m2": -3.31, "asymmetry": 0.87, "Vzz_axis": "towards a neighbouring Ag", "isotope": "69Ga", "quadrupole_coupling_size_MHz": 13.7, "highest_NQR_line_MHz": 7.64}, "Ga2": {"Vzz_1e21_V_per_m2": -5.19, "asymmetry": 0.73, "Vzz_axis": "at 20° to its shortest bond (to Ag)", "isotope": "69Ga", "quadrupole_coupling_size_MHz": 21.5, "highest_NQR_line_MHz": 11.7}, "Ga3": {"Vzz_1e21_V_per_m2": 3.01, "asymmetry": 0.77, "Vzz_axis": "at 71° to its shortest bond (to Ag)", "isotope": "69Ga", "quadrupole_coupling_size_MHz": 12.5, "highest_NQR_line_MHz": 6.82}, "Ga4": {"Vzz_1e21_V_per_m2": -2.49, "asymmetry": 0.63, "Vzz_axis": "at 24° to its shortest bond (to Ag)", "isotope": "69Ga", "quadrupole_coupling_size_MHz": 10.3, "highest_NQR_line_MHz": 5.49}}}, "structure": {"cell": {"a": 15.155, "b": 5.484, "c": 8.644, "beta": 100.96}, "sites": [["Ag", "2a", 0, 0, 0], ["Ag", "4i", 0.2991, 0, 0.109], ["Ag", "4i", 0.3731, 0, 0.6191], ["Zn", "4h", 0, 0.2562, 0.5], ["Ga", "4i", 0.0774, 0, 0.7425], ["Ga", "4i", 0.4788, 0, 0.1589], ["Ga", "8j", 0.1465, 0.2489, 0.1201], ["Ga", "8j", 0.2071, 0.2416, 0.6266]], "relaxed_in": "r²SCAN", "starting_structure": "a calculated one from the Alexandria database"}, "ground_state": {"method": "r²SCAN", "program": "dft", "energy_above_hull_meV_per_atom": 133, "magnetic_order": "none"}, "notes_on_the_results": {"notes": ["By Löwdin's projections, Ga1's p orbital along the axis of Vzz holds 0.75 electrons, and the two across it 0.71 each on average; Ga2's p orbital along the axis of Vzz holds 0.76 electrons, and the two across it 0.67 each on average; Ga3's p orbital along the axis of Vzz holds 0.64 electrons, and the two across it 0.74 each on average. These counts move charge from anions to cations, so they compare only between sites with like neighbours, and to about 0.03 electron. In our tests an imbalance of under 0.2 electron followed the gradient poorly.", "At Ag1, Ag2, Ag3 and Zn, a coarser mesh of k-points may change the gradient by up to a quarter, or by 0.04 × 10²¹ V/m² where it is small.", "Where the asymmetry is near 1, Vzz's sign and axis say little."]}, "run_times": {"this_property": ["r²SCAN single point with electric field gradients, 2 runs (19 atoms): 31 s (288 k-points) and 75 s (576 k-points) on 16 vCPUs (Intel Xeon).", "r²SCAN single point (19 atoms, 288 k-points): 67 s on 16 vCPUs (Intel Xeon).", "Together these used 46 vCPU-minutes."]}}